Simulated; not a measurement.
{"formula": "V2Ni3Ga", "space_group": "Cmmm", "property": "plasma frequency and Fermi velocity", "method": {"name": "r²SCAN", "program": "The DFT code and BoltzTraP2 26.3.1", "known_error": "In our tests on 28 metals, its plasma frequencies missed the measured ones by 13% in the median and were mostly too high, most of all in the magnets Fe and FeSn, at 1.7 and 2.6 times the measured."}, "notes": ["BoltzTraP2 interpolated the bands from 469 irreducible k-points. The sums over the Fermi surface are at 300 K, without spin–orbit coupling. The plasma frequency is Drude's, unscreened. All electrons are taken to have one mean free path λ, which isn't calculated. Correlations that make electrons heavier are left out.", "These are the figures of the magnetic order that is given, and can change much with that order.", "The remaining notes are on the crystal's structure and ground state.", "r²SCAN can give a metal moments that are too large, or that the real one lacks, and can choose the wrong order."], "structure": {"cell": {"a": 3.811, "b": 11.184, "c": 3.409}, "sites": [["V", "4i", 0, 0.3305, 0], ["Ni", "2c", 0.5, 0, 0.5], ["Ni", "4j", 0, 0.1678, 0.5], ["Ga", "2a", 0, 0, 0]], "relaxed_in": "r²SCAN", "starting_structure": "a calculated one from the Alexandria database"}, "values": {"plasma_frequency_eV": 3.85, "rms_fermi_velocity_1e5_m_per_s": 3.34, "resistivity_times_mean_free_path_1e-16_ohm_m2": 12.0, "lowest_plasma_frequency_eV": 2.73, "highest_plasma_frequency_eV": 5.15, "resistivity_times_mean_free_path_along_best_axis_1e-16_ohm_m2": 7.35, "resistivity_times_mean_free_path_along_worst_axis_1e-16_ohm_m2": 20.6, "spin_polarisation_of_current_percent": -12}, "ground_state": {"method": "r²SCAN", "program": "dft", "energy_above_hull_meV_per_atom": 69, "magnetic_order": "ferromagnetic"}, "notes_on_the_results": {"notes": ["The plasma frequency is 5.15 eV along c, 3.22 along a and 2.73 along b, with a root mean square of 3.85.", "The resistivity times λ is 7.35 × 10⁻¹⁶ Ω m² along c, 15.2 along a and 20.6 along b, with a harmonic mean of 12.0.", "The mean plasma frequency is 2.55 eV for the majority spin and 2.88 eV for the minority spin, which add in squares. In these sums the two spins have 0.36 and 0.26 states per eV and atom, with root-mean-square velocities of 2.90 and 3.87 × 10⁵ m/s. With one relaxation time, the current's spin polarisation is 12%, in favour of the minority spin."]}, "run_times": {"this_property": ["r²SCAN single point with band energies, 3 runs (6 atoms, 1,536 k-points, spin-polarised): from 10 s (bands at 170 k-points) to 14 s (bands at 469 k-points) on 16 vCPUs (AMD EPYC), summing to 37 s.", "BoltzTraP2, band interpolation and Boltzmann transport, 2 runs (6 atoms, 15 bands): 6 s (170 irreducible k-points) and 7 s (469 irreducible k-points) on 4 vCPUs (AMD EPYC).", "Together these used 11 vCPU-minutes."]}}